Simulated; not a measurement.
{"material": "Zr₃Co on AlN(0001)", "family": "contacts to nitride semiconductors", "design": {"semiconductor": "AlN", "face": "(0001)", "contact": "Zr3Co"}, "name": "Zr₃Co on AlN(0001)", "semiconductor": "AlN", "semiconductor_face": "(0001)", "contact": "Zr3Co", "contact_structure": "relaxed from COD 1524752", "contact_space_group": "Cmcm", "spin": "collinear, started from parallel moments", "terminating_element": null, "segregated_element": null, "method": "Periodic cells of alternating semiconductor and contact, each with two interfaces and its own orientation of the contact, which takes the strain. The learned potential PET-MAD chose each cell's endings and arrangement. Our DFT code then relaxed all but the semiconductor's middle in r²SCAN (PAW, 480 eV). A barrier joins r²SCAN's Fermi level to the bulk's HSE06 band edges through the electrostatic potential in that middle, with spin–orbit coupling in the valence edge. It is the named face's, and the interface energy is the mean of that face's and the opposite one's. The interface energy is against the bulk semiconductor and the strained contact, whose strain energy is r²SCAN's, at the chemical potentials given, which are in the middle of any range that is left free, and against the pure element for any added atoms. What any stress in that crystal adds to their difference is taken out. The comparison with measurements doesn't test that strain energy. The interface energy with no reservoir has each cell at the potentials that favour it least, of those that the two crystals allow. A relaxation has settled once its forces are under 0.12 eV/Å and the next step promises under 0.03 eV, or once they are under 0.35 eV/Å and two steps have gained under 0.03 eV.", "check_against_measurements": {"summary": "This method failed its comparison with measurements on such contacts. Against published electron barriers of 13 contacts on GaN and AlN, it was 1.16 eV off (root mean square), though studies of n-type and p-type layers differ by more than that among themselves. Within one study, the difference between two contacts was 1.00 eV off, which is worse than the 0.42 eV of predicting none. AlGaN₂, BN, most compounds and interface energies are unchecked. That comparison came before the search was made to favour stoichiometric faces, and a rerun of most of its cases was still worse than predicting none. The calculated gaps of GaN and AlN are 3.15 and 5.61 eV, against a measured 3.43 (Liu et al., MRS Proceedings) and 6.02 (Physical Review B 82, 075208, 2010). So these values are this method's, and aren't known to be a real contact's.", "properties": {}}, "notes": ["with one cell, the barrier is that of the arrangement found, and another search could give a different one", "on this polar face the barrier is rough, as the potential's slope in the semiconductor's middle is followed in a straight line to the face", "every interface is clean and at 0 K; the search lets the outer 3 to 4 Å of each crystal mix, which for a reactive metal can take up most or all of the contact, as that may be only 11 Å thick", "the search is short and can miss the lowest arrangement, and the barriers have no image lowering or band bending", "the k-mesh is shifted to leave out the zone's centre, so states at a band's very edge aren't sampled; a negative barrier means that the Fermi level lies in the band, and its size is rough", "VASP supplied the band edges' small steps from the k-mesh to the true extrema, and the spin–orbit shift", "in choosing the cells, any more or less N than a stoichiometric face has was priced at whichever end of the semiconductor's range of chemical potentials favours it least", "the search could add or remove outer atoms, so the element that meets the contact needn't be the one that usually ends this face"], "electron_barrier_eV": 2.86, "hole_barrier_eV": 2.75, "hse06_band_gap_eV": 5.61, "interface_energy_J_per_m2": 1.42, "interface_energy_with_no_reservoir_J_per_m2": 1.52, "values_are": "means over the cells", "cells_without_a_result": 0, "barrier_standard_error_eV": 0.27, "barrier_standard_error_is": "from the 0.27 eV by which such a contact's cells usually scatter", "chemical_potentials_against_the_elements_eV": {"Al": -1.63, "N": -1.63, "Zr": -0.1, "Co": -0.3}, "cells": [{"contact_face": "(001)", "contact_strains_percent": [-0.5, -3.1], "area_angstrom2": 66.8, "formula": "Al72Co16N72Zr56", "electron_barrier_eV": 2.86, "hole_barrier_eV": 2.75, "interface_energy_J_per_m2": 1.42, "rough_electron_barrier_at_the_opposite_face_eV": 0.7, "k_mesh": [4, 4, 1], "largest_force_eV_per_angstrom": 0.081, "relaxation_settled": true, "thickest_mixed_layer_angstrom": 0.0, "contact_atoms": 72, "contact_atoms_over_3.6_angstrom_from_the_semiconductors": 56, "structure_from_the_learned_potential": {"lattice_angstrom": [[6.212, 0.0, 0.0], [0.0, 10.759, 0.0], [-1.541, -2.987, 43.314]], "species": ["Zr", "Zr", "Zr", "Zr", "Co", "Co", "Co", "Co", "Zr", "Zr", "Zr", "Zr", "Zr", "Zr", "Zr", "Zr", "N", "N", "N", "N", "N", "N", "N", "N", "Al", "Al", "Al", "Al", "Al", "Al", "Al", "Al", "N", "N", "N", "N", "N", "N", "N", "N", "Al", "Al", "Al", "Al", "Al", "Al", "Al", "Al", "N", "N", "N", "N", "N", "N", "N", "N", "Al", "Al", "Al", "Al", "Al", "Al", "Al", "Al", "N", "N", "N", "N", "N", "N", "N", "N", "Al", "Al", "Al", "Al", "Al", "Al", "Al", "Al", "N", "N", "N", "N", "N", "N", "N", "N", "Al", "Al", "Al", "Al", "Al", "Al", "Al", "Al", "N", "N", "N", "N", "N", "N", "N", "N", "Al", "Al", "Al", "Al", "Al", "Al", "Al", "Al", "N", "N", "N", "N", "N", "N", "N", "N", "Al", "Al", "Al", "Al", "Al", "Al", "Al", "Al", "N", "N", "N", "N", "N", "N", "N", "N", "Al", "Al", "Al", "Al", "Al", "Al", "Al", "Al", "N", "N", "N", "N", "N", "N", "N", "N", "Al", "Al", "Al", "Al", "Al", "Al", "Al", "Al", "Zr", "Zr", "Zr", "Zr", "Zr", "Zr", "Zr", "Zr", "Co", "Co", "Co", "Co", "Zr", "Zr", "Zr", "Zr", "Zr", "Zr", "Zr", "Zr", "Zr", "Zr", "Zr", "Zr", "Co", "Co", "Co", "Co", "Zr", "Zr", "Zr", "Zr", "Zr", "Zr", "Zr", "Zr", "Zr", "Zr", "Zr", "Zr", "Co", "Co", "Co", "Co", "Zr", "Zr", "Zr", "Zr", "Zr", "Zr", "Zr", "Zr", "Zr", "Zr", "Zr", "Zr"], "cartesian_positions_angstrom": [[0.685, 0.066, -14.646], [3.79, 0.071, -14.645], [5.538, 5.446, -14.642], [2.433, 5.452, -14.641], [0.843, 7.551, -14.244], [2.254, 2.172, -14.242], [3.962, 7.555, -14.243], [5.373, 2.168, -14.242], [3.258, 3.549, -12.265], [0.153, 3.548, -12.263], [2.966, 8.929, -12.264], [6.071, 8.928, -12.262], [1.5, 6.28, -12.037], [4.606, 6.279, -12.037], [4.718, 0.902, -12.037], [1.611, 0.902, -12.038], [4.633, 8.064, -10.355], [1.581, 2.683, -10.354], [4.687, 2.683, -10.354], [1.527, 8.064, -10.355], [3.121, 5.38, -10.339], [0.015, 5.38, -10.339], [6.199, 0.001, -10.338], [3.093, 0.001, -10.339], [1.574, 4.468, -9.665], [4.679, 4.467, -9.665], [1.535, 9.848, -9.665], [4.641, 9.848, -9.665], [3.09, 7.183, -9.646], [0.02, 1.803, -9.644], [3.125, 1.803, -9.644], [6.196, 7.183, -9.645], [1.548, 9.859, -7.806], [4.664, 4.479, -7.806], [1.559, 4.479, -7.806], [4.654, 9.859, -7.806], [3.098, 7.175, -7.798], [0.009, 1.795, -7.796], [3.114, 1.795, -7.797], [6.204, 7.174, -7.797], [0.003, 5.376, -7.163], [6.208, 10.756, -7.162], [3.102, 10.756, -7.162], [3.109, 5.377, -7.163], [1.546, 8.071, -7.153], [1.559, 2.691, -7.152], [4.652, 8.071, -7.153], [4.666, 2.691, -7.152], [-0.002, -0.001, -5.293], [3.104, -0.001, -5.293], [1.555, 2.689, -5.288], [6.213, 5.379, -5.293], [4.661, 2.689, -5.288], [3.107, 5.379, -5.293], [1.551, 8.069, -5.288], [4.656, 8.069, -5.288], [4.657, 9.863, -4.662], [1.551, 9.863, -4.662], [6.213, 1.792, -4.661], [4.66, 4.483, -4.662], [3.107, 1.792, -4.661], [1.554, 4.483, -4.662], [6.21, 7.172, -4.661], [3.104, 7.172, -4.661], [4.659, 9.863, -2.781], [1.553, 9.863, -2.781], [6.212, 1.793, -2.781], [4.659, 4.483, -2.781], [3.106, 1.793, -2.781], [1.553, 4.483, -2.781], [6.212, 7.173, -2.781], [3.106, 7.173, -2.781], [0.0, 0.0, -2.193], [3.106, 0.0, -2.193], [1.553, 2.69, -2.193], [6.212, 5.38, -2.193], [4.659, 2.69, -2.193], [3.106, 5.38, -2.193], [1.553, 8.069, -2.193], [4.659, 8.069, -2.193], [0.0, 0.0, -0.294], [3.106, 0.0, -0.294], [1.553, 2.69, -0.294], [6.212, 5.38, -0.294], [4.659, 2.69, -0.294], [3.106, 5.38, -0.294], [1.553, 8.069, -0.294], [4.659, 8.069, -0.294], [4.659, 9.863, 0.294], [1.553, 9.863, 0.294], [6.212, 1.793, 0.294], [4.659, 4.483, 0.294], [3.106, 1.793, 0.294], [1.553, 4.483, 0.294], [6.212, 7.173, 0.294], [3.106, 7.173, 0.294], [4.659, 9.863, 2.193], [1.553, 9.863, 2.193], [6.212, 1.793, 2.193], [4.659, 4.483, 2.193], [3.106, 1.793, 2.193], [1.553, 4.483, 2.193], [6.212, 7.173, 2.193], [3.106, 7.173, 2.193], [0.0, 0.0, 2.781], [3.106, 0.0, 2.781], [1.553, 2.69, 2.781], [6.212, 5.38, 2.781], [4.659, 2.69, 2.781], [3.106, 5.38, 2.781], [1.553, 8.069, 2.781], [4.659, 8.069, 2.781], [-0.002, -0.003, 4.689], [3.103, -0.002, 4.689], [1.556, 2.692, 4.693], [6.214, 5.378, 4.689], [4.662, 2.693, 4.693], [3.108, 5.378, 4.689], [1.55, 8.072, 4.693], [4.656, 8.073, 4.693], [4.656, 9.867, 5.267], [1.55, 9.866, 5.267], [6.215, 1.79, 5.253], [4.662, 4.488, 5.267], [3.11, 1.79, 5.253], [1.556, 4.487, 5.266], [6.208, 7.17, 5.254], [3.102, 7.17, 5.254], [6.201, 7.166, 7.163], [0.012, 1.787, 7.163], [3.095, 7.166, 7.163], [3.117, 1.787, 7.163], [4.65, 9.871, 7.197], [4.667, 4.492, 7.196], [1.545, 9.872, 7.197], [1.561, 4.493, 7.196], [4.672, 2.682, 7.709], [1.567, 2.683, 7.709], [4.646, 8.061, 7.709], [1.54, 8.062, 7.709], [6.202, 0.011, 7.76], [3.115, 5.391, 7.76], [0.009, 5.391, 7.76], [3.097, 0.011, 7.76], [4.694, 2.672, 9.606], [1.588, 2.672, 9.606], [4.621, 8.051, 9.606], [1.515, 8.051, 9.606], [6.184, 0.013, 9.721], [0.026, 5.393, 9.721], [3.131, 5.393, 9.721], [3.078, 0.013, 9.721], [4.69, 4.434, 10.192], [1.584, 4.434, 10.192], [4.626, 9.813, 10.193], [1.52, 9.813, 10.193], [3.147, 1.846, 10.27], [0.041, 1.846, 10.269], [6.169, 7.226, 10.271], [3.063, 7.226, 10.271], [3.025, 10.735, 12.455], [6.131, 10.735, 12.455], [3.191, 5.354, 12.457], [0.086, 5.354, 12.457], [4.885, 2.722, 12.892], [1.779, 2.722, 12.892], [1.328, 8.102, 12.902], [4.434, 8.102, 12.902], [3.767, 4.032, 14.787], [2.465, 9.411, 14.786], [0.661, 4.032, 14.787], [5.571, 9.411, 14.786], [0.883, 0.72, 15.155], [3.989, 0.72, 15.155], [5.351, 6.099, 15.159], [2.245, 6.099, 15.159], [2.287, 3.092, 16.658], [5.393, 3.092, 16.658], [3.952, 8.472, 16.655], [0.846, 8.472, 16.655], [2.384, 0.157, 17.859], [5.49, 0.157, 17.859], [3.85, 5.536, 17.861], [0.744, 5.536, 17.861], [2.322, 4.57, 19.644], [5.428, 4.57, 19.644], [3.913, 9.951, 19.642], [0.807, 9.951, 19.642], [2.35, 7.898, 19.562], [5.456, 7.898, 19.562], [3.889, 2.518, 19.563], [0.783, 2.518, 19.563], [2.351, 0.183, 21.384], [5.456, 0.183, 21.384], [3.888, 5.563, 21.385], [0.782, 5.563, 21.385], [2.349, 3.031, 22.462], [5.455, 3.031, 22.462], [3.896, 8.411, 22.462], [0.79, 8.411, 22.462], [2.331, 9.406, 24.201], [5.437, 9.406, 24.201], [3.912, 4.025, 24.202], [0.806, 4.025, 24.202], [2.351, 6.073, 24.283], [5.457, 6.074, 24.284], [3.894, 0.695, 24.284], [0.789, 0.694, 24.284], [2.383, 3.054, 25.982], [5.489, 3.054, 25.982], [3.865, 8.434, 25.98], [0.76, 8.434, 25.98], [2.303, 0.108, 27.204], [5.41, 0.109, 27.198], [3.938, 5.489, 27.2], [0.832, 5.488, 27.205]]}, "structure_relaxed_in_r2scan": {"lattice_angstrom": [[6.212, 0.0, 0.0], [0.0, 10.759, 0.0], [-1.539, -2.923, 43.517]], "species": ["Zr", "Zr", "Zr", "Zr", "Co", "Co", "Co", "Co", "Zr", "Zr", "Zr", "Zr", "Zr", "Zr", "Zr", "Zr", "N", "N", "N", "N", "N", "N", "N", "N", "Al", "Al", "Al", "Al", "Al", "Al", "Al", "Al", "N", "N", "N", "N", "N", "N", "N", "N", "Al", "Al", "Al", "Al", "Al", "Al", "Al", "Al", "N", "N", "N", "N", "N", "N", "N", "N", "Al", "Al", "Al", "Al", "Al", "Al", "Al", "Al", "N", "N", "N", "N", "N", "N", "N", "N", "Al", "Al", "Al", "Al", "Al", "Al", "Al", "Al", "N", "N", "N", "N", "N", "N", "N", "N", "Al", "Al", "Al", "Al", "Al", "Al", "Al", "Al", "N", "N", "N", "N", "N", "N", "N", "N", "Al", "Al", "Al", "Al", "Al", "Al", "Al", "Al", "N", "N", "N", "N", "N", "N", "N", "N", "Al", "Al", "Al", "Al", "Al", "Al", "Al", "Al", "N", "N", "N", "N", "N", "N", "N", "N", "Al", "Al", "Al", "Al", "Al", "Al", "Al", "Al", "N", "N", "N", "N", "N", "N", "N", "N", "Al", "Al", "Al", "Al", "Al", "Al", "Al", "Al", "Zr", "Zr", "Zr", "Zr", "Zr", "Zr", "Zr", "Zr", "Co", "Co", "Co", "Co", "Zr", "Zr", "Zr", "Zr", "Zr", "Zr", "Zr", "Zr", "Zr", "Zr", "Zr", "Zr", "Co", "Co", "Co", "Co", "Zr", "Zr", "Zr", "Zr", "Zr", "Zr", "Zr", "Zr", "Zr", "Zr", "Zr", "Zr", "Co", "Co", "Co", "Co", "Zr", "Zr", "Zr", "Zr", "Zr", "Zr", "Zr", "Zr", "Zr", "Zr", "Zr", "Zr"], "cartesian_positions_angstrom": [[0.586, 0.099, -14.646], [3.692, 0.099, -14.647], [5.625, 5.479, -14.646], [2.519, 5.479, -14.647], [1.003, 7.624, -14.236], [2.102, 2.244, -14.235], [4.108, 7.623, -14.236], [5.207, 2.245, -14.235], [3.248, 3.586, -12.192], [0.142, 3.586, -12.192], [2.964, 8.965, -12.192], [6.07, 8.965, -12.192], [1.521, 6.303, -12.016], [4.627, 6.303, -12.016], [4.691, 0.923, -12.016], [1.585, 0.923, -12.016], [4.643, 8.072, -10.302], [1.569, 2.692, -10.302], [4.675, 2.692, -10.302], [1.537, 8.072, -10.302], [3.124, 5.376, -10.28], [0.018, 5.376, -10.28], [6.193, -0.004, -10.28], [3.087, -0.004, -10.28], [1.575, 4.474, -9.659], [4.681, 4.474, -9.659], [1.53, 9.854, -9.659], [4.636, 9.854, -9.659], [3.097, 7.185, -9.654], [0.009, 1.806, -9.654], [3.115, 1.806, -9.654], [6.203, 7.185, -9.654], [1.546, 9.859, -7.77], [4.666, 4.48, -7.77], [1.56, 4.48, -7.77], [4.652, 9.859, -7.77], [3.102, 7.174, -7.769], [0.004, 1.795, -7.769], [3.11, 1.795, -7.769], [6.208, 7.174, -7.769], [0.005, 5.378, -7.173], [6.207, 10.758, -7.173], [3.101, 10.758, -7.173], [3.111, 5.378, -7.174], [1.549, 8.07, -7.166], [1.557, 2.691, -7.166], [4.655, 8.07, -7.166], [4.663, 2.691, -7.166], [-0.002, 0.001, -5.28], [3.104, 0.001, -5.28], [1.554, 2.69, -5.276], [6.214, 5.38, -5.28], [4.66, 2.69, -5.276], [3.108, 5.38, -5.28], [1.552, 8.07, -5.276], [4.658, 8.07, -5.276], [4.657, 9.863, -4.674], [1.551, 9.863, -4.674], [6.212, 1.792, -4.673], [4.661, 4.484, -4.674], [3.107, 1.792, -4.673], [1.555, 4.484, -4.674], [6.211, 7.172, -4.673], [3.105, 7.172, -4.673], [4.659, 9.863, -2.781], [1.553, 9.863, -2.781], [6.212, 1.793, -2.781], [4.659, 4.483, -2.781], [3.106, 1.793, -2.781], [1.553, 4.483, -2.781], [6.212, 7.173, -2.781], [3.106, 7.173, -2.781], [0.0, 0.0, -2.193], [3.106, 0.0, -2.193], [1.553, 2.69, -2.193], [6.212, 5.38, -2.193], [4.659, 2.69, -2.193], [3.106, 5.38, -2.193], [1.553, 8.069, -2.193], [4.659, 8.069, -2.193], [0.0, 0.0, -0.294], [3.106, 0.0, -0.294], [1.553, 2.69, -0.294], [6.212, 5.38, -0.294], [4.659, 2.69, -0.294], [3.106, 5.38, -0.294], [1.553, 8.069, -0.294], [4.659, 8.069, -0.294], [4.659, 9.863, 0.294], [1.553, 9.863, 0.294], [6.212, 1.793, 0.294], [4.659, 4.483, 0.294], [3.106, 1.793, 0.294], [1.553, 4.483, 0.294], [6.212, 7.173, 0.294], [3.106, 7.173, 0.294], [4.659, 9.863, 2.193], [1.553, 9.863, 2.193], [6.212, 1.793, 2.193], [4.659, 4.483, 2.193], [3.106, 1.793, 2.193], [1.553, 4.483, 2.193], [6.212, 7.173, 2.193], [3.106, 7.173, 2.193], [0.0, 0.0, 2.781], [3.106, 0.0, 2.781], [1.553, 2.69, 2.781], [6.212, 5.38, 2.781], [4.659, 2.69, 2.781], [3.106, 5.38, 2.781], [1.553, 8.069, 2.781], [4.659, 8.069, 2.781], [-0.001, -0.002, 4.671], [3.105, -0.002, 4.671], [1.556, 2.695, 4.677], [6.213, 5.378, 4.671], [4.662, 2.695, 4.677], [3.107, 5.378, 4.671], [1.55, 8.075, 4.677], [4.656, 8.075, 4.677], [4.658, 9.87, 5.286], [1.552, 9.87, 5.286], [6.216, 1.788, 5.269], [4.661, 4.491, 5.286], [3.11, 1.788, 5.269], [1.555, 4.491, 5.286], [6.209, 7.168, 5.269], [3.103, 7.168, 5.269], [6.203, 7.161, 7.153], [0.01, 1.781, 7.153], [3.097, 7.161, 7.153], [3.116, 1.781, 7.153], [4.655, 9.876, 7.19], [4.663, 4.497, 7.19], [1.549, 9.876, 7.19], [1.558, 4.497, 7.19], [4.671, 2.682, 7.736], [1.565, 2.682, 7.736], [4.648, 8.062, 7.736], [1.542, 8.062, 7.736], [6.208, 0.012, 7.814], [3.111, 5.391, 7.814], [0.005, 5.391, 7.814], [3.102, 0.012, 7.814], [4.69, 2.674, 9.591], [1.584, 2.674, 9.591], [4.629, 8.053, 9.592], [1.523, 8.053, 9.592], [6.198, 0.009, 9.753], [0.015, 5.388, 9.753], [3.121, 5.388, 9.753], [3.092, 0.009, 9.753], [4.68, 4.412, 10.261], [1.574, 4.412, 10.261], [4.638, 9.791, 10.261], [1.533, 9.791, 10.261], [3.145, 1.869, 10.329], [0.039, 1.869, 10.329], [6.174, 7.248, 10.33], [3.068, 7.248, 10.33], [3.046, 10.734, 12.488], [6.152, 10.734, 12.488], [3.166, 5.351, 12.49], [0.06, 5.351, 12.49], [4.948, 2.726, 13.049], [1.843, 2.726, 13.049], [1.269, 8.108, 13.051], [4.375, 8.108, 13.051], [3.665, 3.966, 14.891], [2.565, 9.338, 14.894], [0.559, 3.966, 14.891], [5.671, 9.338, 14.894], [0.933, 0.688, 15.248], [4.039, 0.688, 15.248], [5.296, 6.072, 15.251], [2.19, 6.072, 15.251], [2.259, 3.044, 16.852], [5.365, 3.044, 16.852], [3.973, 8.424, 16.856], [0.867, 8.424, 16.856], [2.41, 0.121, 17.936], [5.516, 0.121, 17.936], [3.823, 5.5, 17.938], [0.717, 5.5, 17.938], [2.309, 4.562, 19.759], [5.415, 4.562, 19.759], [3.925, 9.943, 19.759], [0.819, 9.943, 19.759], [2.356, 7.86, 19.671], [5.462, 7.86, 19.671], [3.878, 2.48, 19.67], [0.772, 2.48, 19.67], [2.351, 0.175, 21.55], [5.457, 0.175, 21.55], [3.883, 5.555, 21.55], [0.777, 5.555, 21.55], [2.347, 3.021, 22.548], [5.453, 3.021, 22.548], [3.89, 8.401, 22.548], [0.784, 8.401, 22.548], [2.311, 9.392, 24.341], [5.417, 9.392, 24.341], [3.926, 4.012, 24.34], [0.821, 4.012, 24.34], [2.356, 6.098, 24.431], [5.462, 6.098, 24.431], [3.881, 0.718, 24.431], [0.775, 0.718, 24.431], [2.418, 3.084, 26.175], [5.524, 3.083, 26.175], [3.819, 8.463, 26.175], [0.713, 8.463, 26.175], [2.27, 0.166, 27.261], [5.376, 0.166, 27.262], [3.968, 5.546, 27.261], [0.862, 5.545, 27.261]]}}], "notes_on_the_results": {"notes": ["the search could add or remove atoms at the chemical potentials given, as if from a reservoir, and the interface energy includes what that gained; had the two crystals been their only source, with pure elements left over, the same cells would give 1.52 J/m², or less if those elements reacted in turn", "the learned potential has no spin; in r²SCAN the moments were started parallel, and some may have turned over; no other start was tried, though another order may lie lower, and the real crystal may be antiferromagnetic or nonmagnetic"]}, "run_times": ["structure search with the learned potential PET-MAD (216 atoms): 866 s on 16 vCPUs (Intel Xeon).", "r²SCAN relaxation in our DFT code (216 atoms): 826 s on 16 vCPUs (Intel Xeon).", "r²SCAN single point in our DFT code (216 atoms): 5,566 s on 60 vCPUs (Intel Xeon).", "r²SCAN relaxation of the bulk contact, strained and unstrained, in our DFT code (8 atoms): 1,284 s on 4 vCPUs (Intel Xeon)."]}